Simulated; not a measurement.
{"formula": "Co3Mn3Sb2O16", "space_group": "P1", "property": "Bader charges", "method": {"name": "r²SCAN+U (U = 2.3 eV on Co and 1.7 eV on Mn), with Bader's analysis of the density", "program": "our DFT code", "known_error": "In our tests on over 100 crystals, our DFT code's and VASP's mean charges of an element differed by 0.01 e in the median, and by about 0.3 e at most, in perchlorates, where our DFT code's match a calculation with all the electrons."}, "notes": ["Sites are numbered by element in the order of the structure's list, and are given only where an element's atoms differ by 0.05 e or more.", "A Bader charge is not an oxidation state: in a salt it's usually smaller, and in an alloy it also counts how the atoms share the space.", "Our own script averages the atoms' charges, and gives any maximum of the density on a bond between two like atoms of a non-metal or metalloid to those atoms.", "The values leave out spin–orbit coupling.", "The remaining notes are on the crystal's structure and ground state.", "In our tests on oxides, the gap in r²SCAN with a U missed measured ones by 0.5 eV on average, and was about as often too wide as too narrow.", "r²SCAN+U can choose the wrong magnetic order, or give one to a crystal that really has none."], "values": {"mean_charges_e": {"Co": 1.59, "Mn": 2.01, "Sb": 3.05, "O": -1.06}, "charges_of_unlike_sites_e": {"Co1": 1.69, "Co2": 1.54, "Co3": 1.53, "O1": -1.1, "O2": -0.94, "O3": -1.01, "O4": -1.05, "O5": -1.05, "O6": -1.05, "O7": -1.16, "O8": -1.0, "O9": -1.14, "O10": -1.11, "O11": -1.05, "O12": -0.98, "O13": -0.92, "O14": -1.0, "O15": -1.15, "O16": -1.15}, "mean_basin_volumes_Å3": {"Co": 7.1, "Mn": 6.7, "Sb": 9.2, "O": 12.1}}, "structure": {"cell": {"a": 5.662, "b": 5.669, "c": 9.088, "alpha": 89.96, "beta": 89.72, "gamma": 60.03}, "sites": [["Co", "1a", 0, 0, 0], ["Co", "1a", -0.0006, 0.4942, 0.0007], ["Co", "1a", 0.1709, 0.6641, 0.5003], ["Mn", "1a", 0.496, 1, -0.0013], ["Mn", "1a", 0.6647, 0.6655, 0.4987], ["Mn", "1a", 0.6654, 0.1685, 0.4985], ["Sb", "1a", 0.157, 0.1718, 0.7234], ["Sb", "1a", 0.4906, 0.5062, 0.2206], ["O", "1a", 0.147, 0.6762, 0.1138], ["O", "1a", 0.1626, 0.1612, 0.103], ["O", "1a", 0.3139, 0.8628, 0.8781], ["O", "1a", 0.316, 0.3124, 0.8771], ["O", "1a", 0.3511, 0.3487, 0.3768], ["O", "1a", 0.3507, 0.8003, 0.3778], ["O", "1a", 0.502, 0.9978, 0.6118], ["O", "1a", 0.503, 0.4977, 0.6046], ["O", "1a", 0.6665, 0.6738, 0.1129], ["O", "1a", 0.6668, 0.1586, 0.1116], ["O", "1a", 0.7995, 0.35, 0.376], ["O", "1a", 0.8324, 0.8335, 0.3994], ["O", "1a", 0.8349, 0.8343, 0.9021], ["O", "1a", 0.862, 0.3124, 0.8812], ["O", "1a", 0.9893, 0.5126, 0.6142], ["O", "1a", 0.991, 0.9972, 0.6131]], "relaxed_in": "r²SCAN+U (U = 2.3 eV on Co and 1.7 eV on Mn)", "starting_structure": "a calculated one from the Materials Project"}, "ground_state": {"method": "r²SCAN+U", "program": "our DFT code", "energy_above_hull_meV_per_atom": 85, "magnetic_order": "antiferromagnetic"}, "notes_on_the_results": {"notes": ["The remaining notes are on the crystal's structure and ground state.", "The crystal's structure is within 0.1 Å of space group Cm."]}, "run_times": {"this_property": ["Our DFT code, r²SCAN+U single point with Bader charges (48 atoms, 84 k-points, spin-polarised): 16 min on 16 vCPUs (AMD EPYC)."]}}